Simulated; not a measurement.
{"formula": "Ca2Ru2Zn", "space_group": "Immm", "property": "electric field gradients and quadrupole couplings", "method": {"name": "r²SCAN", "program": "dft", "known_error": "In our tests on 74 crystals, 83 quadrupole couplings of various elements lay typically 10% from the measured ones, and within 25% four times in five, though small ones can be far off."}, "notes": ["The gradients are for atoms at rest. Vzz is the tensor's principal value of largest size. A coupling is the size of eQVzz/h, for the isotope's tabulated quadrupole moment Q (Stone, IAEA, INDC(NDS)-0833, 2021)."], "caution": "Some of these results are doubtful; see the notes after them.", "structure": {"cell": {"a": 4.526, "b": 4.876, "c": 9.332}, "sites": [["Ca", "4i", 0, 0, 0.3044], ["Ru", "4g", 0, 0.2585, 0], ["Zn", "2b", 0, 0.5, 0.5]], "relaxed_in": "r²SCAN", "starting_structure": "a calculated one from the Alexandria database"}, "values": {"sites": {"Ca": {"Vzz_1e21_V_per_m2": -2.92, "asymmetry": 0.65, "isotope": "43Ca", "quadrupole_coupling_size_MHz": 2.88, "highest_NQR_line_MHz": 0.589}, "Ru": {"Vzz_1e21_V_per_m2": 19.9, "asymmetry": 0.05, "isotope": "101Ru", "quadrupole_coupling_size_MHz": 221, "highest_NQR_line_MHz": 66.3}, "Zn": {"Vzz_1e21_V_per_m2": -8.87, "asymmetry": 0.64, "Vzz_axis": "along a", "isotope": "67Zn", "quadrupole_coupling_size_MHz": 26.2, "highest_NQR_line_MHz": 7.35}}}, "ground_state": {"method": "r²SCAN", "program": "dft", "energy_above_hull_meV_per_atom": 9, "magnetic_order": "none"}, "notes_on_the_results": {"notes": ["At Ca and Ru, a coarser mesh of k-points may change the gradient by up to a quarter, or by 0.04 × 10²¹ V/m² where it is small."]}, "run_times": {"this_property": ["r²SCAN single point with electric field gradients (5 atoms, 3,888 k-points): 16 s on 16 vCPUs (AMD EPYC).", "r²SCAN single point with electric field gradients (5 atoms, 2,000 k-points): 25 s on 4 vCPUs (AMD EPYC).", "Together these used 5.9 vCPU-minutes."]}}